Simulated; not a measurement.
{"formula": "Y3RhAu2In3", "space_group": "P-62m", "property": "Bader charges", "method": {"name": "r²SCAN, with Bader's analysis of the density", "program": "our DFT code", "known_error": "In our tests on over 100 crystals, our DFT code's and VASP's mean charges of an element differed by 0.01 e in the median, and by about 0.3 e at most, in perchlorates, where our DFT code's match a calculation with all the electrons."}, "notes": ["A Bader charge is not an oxidation state: in a salt it's usually smaller, and in an alloy it also counts how the atoms share the space.", "Our own script averages the atoms' charges, and gives any maximum of the density on a bond between two like atoms of a non-metal or metalloid to those atoms.", "Electrons between the atoms, as in an electride, count as an atom's unless the density has a maximum there.", "The values leave out spin–orbit coupling."], "values": {"mean_charges_e": {"Y": 1.73, "Rh": -1.32, "Au": -1.79, "In": -0.09}, "mean_basin_volumes_Å3": {"Y": 15.8, "Rh": 23.1, "Au": 30.1, "In": 23.0}}, "structure": {"cell": {"a": 7.698, "c": 3.895}, "sites": [["Y", "3f", 0.4018, 0, 0], ["Rh", "1a", 0, 0, 0], ["Au", "2d", "1/3", "2/3", 0.5], ["In", "3g", 0.7478, 0, 0.5]], "relaxed_in": "r²SCAN", "starting_structure": "a calculated one from the Open Quantum Materials Database"}, "ground_state": {"method": "r²SCAN", "program": "our DFT code", "energy_above_hull_meV_per_atom": 0, "magnetic_order": "none"}, "run_times": {"this_property": ["Our DFT code, r²SCAN single point with Bader charges (9 atoms, 637 k-points): 42 s on 4 vCPUs (AMD EPYC)."]}}